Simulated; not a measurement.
{"fragment": "CH3C(CH)CH3", "formula": "C4H7", "face": "Ru(10-15)", "about": "Part of a network of reactions for the thermal atomic layer deposition of Ru on itself. The slab was cut from the crystal at rev-vdW-DF2's lattice (a = 2.711, c = 4.276 Å), and is 7.2 Å thick, with its lowest 50% of atoms held. It has narrow (0001) terraces, between steps of both close-packed sorts. In rev-vdW-DF2's tests of this slab with Cl, CO and an adatom, a finer k-mesh than the energies' moved an energy of adsorption by up to 0.01 eV (0.6%), a wider cell (where the site was the same) by 0.01 eV (0.6%), and more held layers by 0.13 eV (7.0%), where the percentages are of those energies' mean size.", "method": "Plane-wave PAW DFT. rev-vdW-DF2 made the structures and vibrations, from starts that learned potentials proposed, and r²SCAN+rVV10, optB88-vdW and RPBE are single points on those structures. optB88-vdW is close kin to rev-vdW-DF2, so their agreement shows little, and RPBE has no dispersion, so it binds large fragments too weakly. A star marks what is adsorbed. Each fragment is alone in its cell on a clean face, where a film that grows is crowded and rough. Energies are electronic, with no zero-point energy unless they say so. The slab is Ru80, with its lowest 40 atoms held, in a cell of 1.35 nm² by 25 Å, with a dipole correction. Its k-mesh is 2×2 shifted for structures and 3×3 for energies, which are extrapolated from a Gaussian smearing of 0.2 eV. Each energy had a search for lower electronic states. rev-vdW-DF2's also tested for a magnet, and the other methods have spin only where it found one. Free molecules and solids were relaxed in rev-vdW-DF2 too, in cells and meshes of their own, and each method has one cutoff for them and the slab. Atoms count as bonded within 1.22 times the sum of their covalent radii plus 0.1 Å, and hollows of different stacking aren't told apart. Wavenumbers are with the slab held still, so by the reduced mass the stretch of a bond to one of its atoms is too low, by up to about half where that atom is much the lighter.", "search": "The learned potential PET-MAD relaxed 112 starts, which were made by docking it at random sites. It then tried 64 changes to the lowest. Another learned potential relaxed 144 more starts. DFT relaxed 5 of the proposed structures.", "known_errors": ["Against 9 binding energies of H, O and small molecules on Ru, Rh and Ir, derived from measurements, the mean absolute error was 0.33 eV (29% of the mean size) in rev-vdW-DF2, 0.49 (43%) in r²SCAN+rVV10, 0.33 (29%) in optB88-vdW and 0.29 (25%) in RPBE. In rev-vdW-DF2, all of them were too strong. RPBE's error is mostly that of NH₃ and two alkanes, which it binds too weakly or not at all. In rev-vdW-DF2, 7 differences between them of over 0.2 eV (0.61 on average) were 25% off, and 100% had the right sign. So rev-vdW-DF2 missed our pass mark (0.2 eV and 25%, with differences under 50% off and 85% right in sign). Trends between faces are barely tested. No measured case had a halogen, a precursor or a large ligand, or was on Mo or a compound.", "A random 75 early fragments were searched again, about three times as hard and from another seed. In rev-vdW-DF2 that found a state over 0.1 eV lower (3% of a mean formation energy) in 6 of them, by at most 0.8 eV. The larger ones among them had had about 50 to 65 starts on PET-MAD, where later ones have 112."], "first_starts_that_became_something_else_on_PET-MAD": {"CH3C(C)CH3* + H*": 1}, "formation_energy_eV": {"reaction": "4 CH4(g) → CH3C(CH)CH3* + 4.5 H2(g)", "rev-vdW-DF2": 2.06, "r²SCAN+rVV10": 2.23, "optB88-vdW": 2.13, "RPBE": 3.45, "range": "1.39 eV, 56% of their mean size (0.17 eV without RPBE)", "signs": "agree"}, "in_rev-vdW-DF2": {"bonded": "C to 3 Ru; H to 1 Ru; C to 1 Ru", "bonds_to_the_slab_Å": {"C1–Ru(s)": [2.04, 2.2, 2.25], "H2–Ru(s)": [1.96], "C3–Ru(s)": [2.25]}, "own_bonds_Å": {"C1–H2": 1.17, "C1–C3": 1.43, "C3–C4": 1.51, "C3–C8": 1.51}, "bader_charge_e": -0.38, "bader_charges_e": {"C1": -0.41, "C3": -0.08, "C4": 0.01, "C8": 0.03}, "work_function_eV": {"clean": 4.87, "with_it": 4.44}, "d_band_centre_of_the_bonded_atoms_when_clean_eV": -1.42, "largest_move_of_a_slab_atom_Å": 0.06, "wavenumbers_cm-1": "59 104 119 166 193 218 250 344 400 455 565 760 799 916 951 1019 1027 1111 1253 1318 1342 1358 1408 1413 1427 1442 2288 2891 2904 2959 2972 3003 3006", "poses_and_their_eV_above_it_on_the_structures_mesh": [["C to 3 Ru; H to 1 Ru; C to 1 Ru", 0.0], ["C to 2 Ru; C to 1 Ru", 0.02], ["C to 3 Ru; C to 1 Ru", 0.02], ["C to 3 Ru; H to 1 Ru; C to 1 Ru", 0.04]], "structure_Å": "C1 0.00 0.00 1.24; H2 1.16 0.15 1.22; C3 -0.35 -1.04 2.14; C4 -1.71 -1.03 2.81; H5 -2.04 -2.05 3.07; H6 -1.65 -0.45 3.76; H7 -2.48 -0.55 2.19; C8 0.71 -1.83 2.87; H9 1.65 -1.85 2.31; H10 0.90 -1.37 3.86; H11 0.39 -2.86 3.05; Ru(s) 1.08 0.03 -0.74; Ru(s) -1.17 1.15 0.02; Ru(s) -0.92 -1.59 0.03"}, "run_times": ["a search for a fragment's poses with the learned potential PET-MAD (91 atoms): 427 s on 16 vCPUs (AMD EPYC).", "relaxations with a learned potential, and not DFT (91 atoms): 25 s on one shared H100.", "rev-vdW-DF2 relaxation of a slab, 6 runs (80 to 91 atoms): 45 to 1,126 s each on 16 vCPUs (AMD EPYC, Intel Xeon).", "rev-vdW-DF2 single point on a slab, with a search for lower electronic states, 4 runs (80 to 91 atoms): 31 to 958 s each on 16 vCPUs (AMD EPYC).", "r²SCAN+rVV10 single point on a slab, with a search for lower electronic states, 2 runs (80 to 91 atoms): 170 to 239 s each on 16 vCPUs (AMD EPYC).", "optB88-vdW single point on a slab, with a search for lower electronic states, 2 runs (80 to 91 atoms): 45 to 90 s each on 16 vCPUs (AMD EPYC).", "RPBE single point on a slab, with a search for lower electronic states, 2 runs (80 to 91 atoms): 39 to 53 s each on 16 vCPUs (AMD EPYC).", "rev-vdW-DF2 force constants of an adsorbate by finite differences in the DFT code, 2 runs (91 atoms): 647 to 852 s each on 16 vCPUs (AMD EPYC)."]}